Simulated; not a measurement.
{"material": "amorphous La₀.₇P₀.₃O₁.₈ on GaN", "family": "amorphous insulators on GaN and silicon carbide", "design": {"channel": "GaN", "host": "La", "guest": "P", "share": 0.3, "nitrogen": 0}, "what": "one periodic stack of amorphous La₀.₇P₀.₃O₁.₈ and GaN(0001), with two interfaces", "formula": "Ga120La25H18N120O74P11", "method": "Quenched from the melt with the learned potential PET-MAD, and partly relaxed in r²SCAN with the channel's inner planes held. The barriers use this stack's line-up, HSE06 edges for the channel, and dielectric-dependent PBE0 edges for the vibrating glass. The channel is two mirrored halves, whose backs are capped with hydrogen and face each other across a gap.", "check_against_measurements": {"summary": "Barriers for holes were compared with 18 photoemission values from three groups, mostly of simple oxides on GaN. A change of insulator within one group's values was 0.63 eV off, against 1.03 eV for predicting no change, but among the metal oxides alone it was hardly better than predicting no change. Barriers for electrons failed the same check (1.6 eV off, no better than no change), and oxynitrides, the interface's own dipole and the other properties are unchecked.", "properties": {"barrier for holes": {"bar": "missed, with an error in a change of 0.63 eV, where 0.5 was allowed and predicting no change gives 1.03", "least_change_taken_as_resolved": "0.65 eV"}}, "failed": {"barrier for electrons": "an error in a change of 1.63 eV, against a bar of 0.50 and 1.60 for predicting no change"}}, "known_limit": "Against 12 measured cases on GaN and SiC, ten of this method's conduction edges were within about 0.8 eV, as often high as low. MgO's was about 3 eV too low, and that of an oxide of Al and Ti 1.5 eV too high. So a change in the barrier for electrons between insulators was no better than predicting none.", "caveats": ["By our own rule, a cell is partly crystallised if its cations' strongest Bragg peak is over half a perfect crystal's. Glassy ones have 0.15 to 0.4 of it, and some lie between.", "The hybrid's gaps of these glasses can miss those of real films by about 2 eV either way. Silica's is 9.9 eV against a measured 8.9 (Afanas'ev and Stesmans, 2000), and MgO's barriers on GaN are 2.3 eV for holes and 0.1 for electrons, against a measured 1.2 and 2.8 (Supardan and colleagues, 2019)."], "against_photoemission": "This very pair wasn't compared. In the check's La₂O₃ on GaN, the barrier for holes is 0.97 eV below one group's measured value. This design may miss by another amount.", "quench_ps": 13.8, "partly_crystallised": false, "strongest_bragg_peak_of_the_cations": 0.317, "barriers_ev": {"electrons": 2.692, "holes": 0.415}, "r2scan_gap_at_one_k_point_ev": 2.014, "largest_force_left_ev_angstrom": 0.576, "structure_from_learned_potential": {"lattice_angstrom": [[9.567, 5.524, 0.0], [-9.567, 5.524, 0.0], [0.0, 0.0, 46.832]], "sites_fractional": [["Ga", 0.0018, 0.4954, 0.5994], ["Ga", 0.1674, 0.8314, 0.595], ["Ga", 0.0039, 0.0016, 0.597], ["Ga", 0.1674, 0.3336, 0.5957], ["Ga", 0.334, 0.6625, 0.598], ["Ga", 0.3328, 0.164, 0.5986], ["Ga", 0.5027, 0.51, 0.5984], ["Ga", 0.6734, 0.8325, 0.5997], ["Ga", 0.4963, 0.9957, 0.5995], ["Ga", 0.6604, 0.3372, 0.6048], ["Ga", 0.8367, 0.6672, 0.5986], ["Ga", 0.8379, 0.1697, 0.5995], ["N", 0.1657, 0.6616, 0.5846], ["N", 0.3354, 0.9999, 0.5842], ["N", 0.1676, 0.1663, 0.5846], ["N", 0.3325, 0.5001, 0.5838], ["N", 0.5054, 0.832, 0.5867], ["N", 0.4986, 0.3367, 0.5864], ["N", 0.6734, 0.67, 0.5848], ["N", 0.8349, 0.0018, 0.5858], ["N", 0.6654, 0.1682, 0.5893], ["N", 0.8332, 0.4974, 0.588], ["N", 0.0013, 0.8331, 0.5843], ["N", 0.9993, 0.3321, 0.5837], ["Ga", 0.1661, 0.6647, 0.5431], ["Ga", 0.3342, 0.0008, 0.5429], ["Ga", 0.1672, 0.1665, 0.5429], ["Ga", 0.3336, 0.5003, 0.5427], ["Ga", 0.5012, 0.8333, 0.544], ["Ga", 0.5005, 0.334, 0.5444], ["Ga", 0.6675, 0.6672, 0.5433], ["Ga", 0.8332, 0.0004, 0.5437], ["Ga", 0.6665, 0.1679, 0.5451], ["Ga", 0.8328, 0.4989, 0.5448], ["Ga", 0.9996, 0.8329, 0.5428], ["Ga", 0.9996, 0.3333, 0.5428], ["N", 0.0, 0.5, 0.53], ["N", 0.1667, 0.8333, 0.53], ["N", 0.0, 0.0, 0.53], ["N", 0.1667, 0.3333, 0.53], ["N", 0.3333, 0.6667, 0.53], ["N", 0.3333, 0.1667, 0.53], ["N", 0.5, 0.5, 0.53], ["N", 0.6667, 0.8333, 0.53], ["N", 0.5, 0.0, 0.53], ["N", 0.6667, 0.3333, 0.53], ["N", 0.8333, 0.6667, 0.53], ["N", 0.8333, 0.1667, 0.53], ["Ga", 0.0, 0.5, 0.4882], ["Ga", 0.1667, 0.8333, 0.4882], ["Ga", 0.0, 0.0, 0.4882], ["Ga", 0.1667, 0.3333, 0.4882], ["Ga", 0.3333, 0.6667, 0.4882], ["Ga", 0.3333, 0.1667, 0.4882], ["Ga", 0.5, 0.5, 0.4882], ["Ga", 0.6667, 0.8333, 0.4882], ["Ga", 0.5, 0.0, 0.4882], ["Ga", 0.6667, 0.3333, 0.4882], ["Ga", 0.8333, 0.6667, 0.4882], ["Ga", 0.8333, 0.1667, 0.4882], ["N", 0.1667, 0.6667, 0.4745], ["N", 0.3333, 1.0, 0.4745], ["N", 0.1667, 0.1667, 0.4745], ["N", 0.3333, 0.5, 0.4745], ["N", 0.5, 0.8333, 0.4745], ["N", 0.5, 0.3333, 0.4745], ["N", 0.6667, 0.6667, 0.4745], ["N", 0.8333, 1.0, 0.4745], ["N", 0.6667, 0.1667, 0.4745], ["N", 0.8333, 0.5, 0.4745], ["N", 0.0, 0.8333, 0.4745], ["N", 1.0, 0.3333, 0.4745], ["Ga", 0.1667, 0.6667, 0.4327], ["Ga", 0.3333, 1.0, 0.4327], ["Ga", 0.1667, 0.1667, 0.4327], ["Ga", 0.3333, 0.5, 0.4327], ["Ga", 0.5, 0.8333, 0.4327], ["Ga", 0.5, 0.3333, 0.4327], ["Ga", 0.6667, 0.6667, 0.4327], ["Ga", 0.8333, 1.0, 0.4327], ["Ga", 0.6667, 0.1667, 0.4327], ["Ga", 0.8333, 0.5, 0.4327], ["Ga", 0.0, 0.8333, 0.4327], ["Ga", 1.0, 0.3333, 0.4327], ["N", 0.0, 0.5, 0.4191], ["N", 0.1667, 0.8333, 0.4191], ["N", 0.0, 0.0, 0.4191], ["N", 0.1667, 0.3333, 0.4191], ["N", 0.3333, 0.6667, 0.4191], ["N", 0.3333, 0.1667, 0.4191], ["N", 0.5, 0.5, 0.4191], ["N", 0.6667, 0.8333, 0.4191], ["N", 0.5, 0.0, 0.4191], ["N", 0.6667, 0.3333, 0.4191], ["N", 0.8333, 0.6667, 0.4191], ["N", 0.8333, 0.1667, 0.4191], ["Ga", 0.0, 0.5, 0.3773], ["Ga", 0.1667, 0.8333, 0.3773], ["Ga", 0.0, 0.0, 0.3773], ["Ga", 0.1667, 0.3333, 0.3773], ["Ga", 0.3333, 0.6667, 0.3773], ["Ga", 0.3333, 0.1667, 0.3773], ["Ga", 0.5, 0.5, 0.3773], ["Ga", 0.6667, 0.8333, 0.3773], ["Ga", 0.5, 0.0, 0.3773], ["Ga", 0.6667, 0.3333, 0.3773], ["Ga", 0.8333, 0.6667, 0.3773], ["Ga", 0.8333, 0.1667, 0.3773], ["N", 0.1667, 0.6667, 0.3636], ["N", 0.3333, 1.0, 0.3636], ["N", 0.1667, 0.1667, 0.3636], ["N", 0.3333, 0.5, 0.3636], ["N", 0.5, 0.8333, 0.3636], ["N", 0.5, 0.3333, 0.3636], ["N", 0.6667, 0.6667, 0.3636], ["N", 0.8333, 1.0, 0.3636], ["N", 0.6667, 0.1667, 0.3636], ["N", 0.8333, 0.5, 0.3636], ["N", 0.0, 0.8333, 0.3636], ["N", 1.0, 0.3333, 0.3636], ["H", 0.3333, 1.0, 0.3418], ["H", 0.1667, 0.1667, 0.3418], ["H", 0.3333, 0.5, 0.3418], ["H", 0.5, 0.8333, 0.3418], ["H", 0.6667, 0.6667, 0.3418], ["H", 0.6667, 0.1667, 0.3418], ["H", 0.8333, 0.5, 0.3418], ["H", 0.0, 0.8333, 0.3418], ["H", 1.0, 0.3333, 0.3418], ["Ga", 0.0018, 0.4939, 0.9975], ["Ga", 0.1788, 0.8283, 0.0007], ["Ga", 0.0019, 0.9969, 0.0068], ["Ga", 0.1688, 0.3321, 0.9963], ["Ga", 0.3294, 0.6639, 0.0098], ["Ga", 0.3215, 0.1539, 0.9984], ["Ga", 0.5035, 0.5025, 0.9978], ["Ga", 0.663, 0.8323, 0.9971], ["Ga", 0.5007, 0.0024, 0.0085], ["Ga", 0.6522, 0.319, 0.9957], ["Ga", 0.838, 0.6693, 0.9984], ["Ga", 0.8365, 0.1658, 0.0006], ["N", 0.1603, 0.6586, 0.0164], ["N", 0.3338, 0.9994, 0.0154], ["N", 0.1648, 0.1674, 0.0144], ["N", 0.3353, 0.4987, 0.0131], ["N", 0.4993, 0.8328, 0.0148], ["N", 0.4911, 0.3284, 0.0118], ["N", 0.6691, 0.6692, 0.0126], ["N", 0.8312, 0.994, 0.0131], ["N", 0.6697, 0.1666, 0.0147], ["N", 0.8282, 0.4925, 0.0095], ["N", 0.0099, 0.8324, 0.0139], ["N", 0.0035, 0.3305, 0.0134], ["Ga", 0.1632, 0.6652, 0.0573], ["Ga", 0.3315, 0.0006, 0.0569], ["Ga", 0.1681, 0.1688, 0.056], ["Ga", 0.3336, 0.4962, 0.0558], ["Ga", 0.5022, 0.8337, 0.0575], ["Ga", 0.4993, 0.3327, 0.0541], ["Ga", 0.6669, 0.6667, 0.0545], ["Ga", 0.8318, 0.9993, 0.0558], ["Ga", 0.6694, 0.1699, 0.0564], ["Ga", 0.8324, 0.4983, 0.0535], ["Ga", 0.0006, 0.8315, 0.0561], ["Ga", 0.0017, 0.3339, 0.0548], ["N", 0.0, 0.5, 0.0691], ["N", 0.1667, 0.8333, 0.0691], ["N", 0.0, 0.0, 0.0691], ["N", 0.1667, 0.3333, 0.0691], ["N", 0.3333, 0.6667, 0.0691], ["N", 0.3333, 0.1667, 0.0691], ["N", 0.5, 0.5, 0.0691], ["N", 0.6667, 0.8333, 0.0691], ["N", 0.5, 0.0, 0.0691], ["N", 0.6667, 0.3333, 0.0691], ["N", 0.8333, 0.6667, 0.0691], ["N", 0.8333, 0.1667, 0.0691], ["Ga", 0.0, 0.5, 0.1109], ["Ga", 0.1667, 0.8333, 0.1109], ["Ga", 0.0, 0.0, 0.1109], ["Ga", 0.1667, 0.3333, 0.1109], ["Ga", 0.3333, 0.6667, 0.1109], ["Ga", 0.3333, 0.1667, 0.1109], ["Ga", 0.5, 0.5, 0.1109], ["Ga", 0.6667, 0.8333, 0.1109], ["Ga", 0.5, 0.0, 0.1109], ["Ga", 0.6667, 0.3333, 0.1109], ["Ga", 0.8333, 0.6667, 0.1109], ["Ga", 0.8333, 0.1667, 0.1109], ["N", 0.1667, 0.6667, 0.1246], ["N", 0.3333, 1.0, 0.1246], ["N", 0.1667, 0.1667, 0.1246], ["N", 0.3333, 0.5, 0.1246], ["N", 0.5, 0.8333, 0.1246], ["N", 0.5, 0.3333, 0.1246], ["N", 0.6667, 0.6667, 0.1246], ["N", 0.8333, 1.0, 0.1246], ["N", 0.6667, 0.1667, 0.1246], ["N", 0.8333, 0.5, 0.1246], ["N", 0.0, 0.8333, 0.1246], ["N", 1.0, 0.3333, 0.1246], ["Ga", 0.1667, 0.6667, 0.1664], ["Ga", 0.3333, 1.0, 0.1664], ["Ga", 0.1667, 0.1667, 0.1664], ["Ga", 0.3333, 0.5, 0.1664], ["Ga", 0.5, 0.8333, 0.1664], ["Ga", 0.5, 0.3333, 0.1664], ["Ga", 0.6667, 0.6667, 0.1664], ["Ga", 0.8333, 1.0, 0.1664], ["Ga", 0.6667, 0.1667, 0.1664], ["Ga", 0.8333, 0.5, 0.1664], ["Ga", 0.0, 0.8333, 0.1664], ["Ga", 1.0, 0.3333, 0.1664], ["N", 0.0, 0.5, 0.18], ["N", 0.1667, 0.8333, 0.18], ["N", 0.0, 0.0, 0.18], ["N", 0.1667, 0.3333, 0.18], ["N", 0.3333, 0.6667, 0.18], ["N", 0.3333, 0.1667, 0.18], ["N", 0.5, 0.5, 0.18], ["N", 0.6667, 0.8333, 0.18], ["N", 0.5, 0.0, 0.18], ["N", 0.6667, 0.3333, 0.18], ["N", 0.8333, 0.6667, 0.18], ["N", 0.8333, 0.1667, 0.18], ["Ga", 0.0, 0.5, 0.2218], ["Ga", 0.1667, 0.8333, 0.2218], ["Ga", 0.0, 0.0, 0.2218], ["Ga", 0.1667, 0.3333, 0.2218], ["Ga", 0.3333, 0.6667, 0.2218], ["Ga", 0.3333, 0.1667, 0.2218], ["Ga", 0.5, 0.5, 0.2218], ["Ga", 0.6667, 0.8333, 0.2218], ["Ga", 0.5, 0.0, 0.2218], ["Ga", 0.6667, 0.3333, 0.2218], ["Ga", 0.8333, 0.6667, 0.2218], ["Ga", 0.8333, 0.1667, 0.2218], ["N", 0.1667, 0.6667, 0.2355], ["N", 0.3333, 1.0, 0.2355], ["N", 0.1667, 0.1667, 0.2355], ["N", 0.3333, 0.5, 0.2355], ["N", 0.5, 0.8333, 0.2355], ["N", 0.5, 0.3333, 0.2355], ["N", 0.6667, 0.6667, 0.2355], ["N", 0.8333, 1.0, 0.2355], ["N", 0.6667, 0.1667, 0.2355], ["N", 0.8333, 0.5, 0.2355], ["N", 0.0, 0.8333, 0.2355], ["N", 1.0, 0.3333, 0.2355], ["H", 0.3333, 1.0, 0.2573], ["H", 0.1667, 0.1667, 0.2573], ["H", 0.3333, 0.5, 0.2573], ["H", 0.5, 0.8333, 0.2573], ["H", 0.6667, 0.6667, 0.2573], ["H", 0.6667, 0.1667, 0.2573], ["H", 0.8333, 0.5, 0.2573], ["H", 0.0, 0.8333, 0.2573], ["H", 1.0, 0.3333, 0.2573], ["O", 0.86, 0.4158, 0.917], ["O", 0.9792, 0.2565, 0.8377], ["O", 0.5182, 0.5177, 0.9586], ["La", 0.1034, 0.8489, 0.78], ["P", 0.3065, 0.8074, 0.6475], ["P", 0.8658, 0.8447, 0.6496], ["O", 0.6312, 0.3791, 0.7407], ["O", 0.8528, 0.7065, 0.6386], ["La", 0.6995, 0.709, 0.9307], ["La", 0.0169, 0.0271, 0.7277], ["P", 0.023, 0.329, 0.6494], ["O", 0.8925, 0.9554, 0.8653], ["O", 0.8997, 0.6614, 0.9052], ["O", 0.8091, 0.4795, 0.8677], ["O", 0.4908, 0.5575, 0.6351], ["O", 0.3056, 0.2739, 0.8314], ["O", 0.9143, 0.6451, 0.8053], ["O", 0.7316, 0.8482, 0.6401], ["O", 0.9181, 0.9463, 0.9197], ["La", 0.9662, 0.7395, 0.8514], ["La", 0.9636, 0.4523, 0.8177], ["O", 0.5759, 0.5158, 0.6922], ["O", 0.6345, 0.3596, 0.6426], ["La", 0.327, 0.8011, 0.7306], ["La", 0.1644, 0.2633, 0.7929], ["La", 0.3951, 0.2017, 0.7442], ["O", 0.8677, 0.8422, 0.7651], ["O", 0.1869, 0.4776, 0.9037], ["O", 0.2331, 0.1987, 0.7012], ["O", 0.3684, 0.8908, 0.8617], ["O", 0.457, 0.8409, 0.9085], ["O", 0.637, 0.6894, 0.8807], ["La", 0.2726, 0.6317, 0.9381], ["La", 0.7674, 0.083, 0.8525], ["La", 0.404, 0.2947, 0.9358], ["O", 0.3123, 0.1483, 0.6373], ["O", 0.2055, 0.937, 0.724], ["O", 0.4786, 0.1385, 0.692], ["La", 0.7224, 0.5646, 0.7734], ["La", 0.5633, 0.4253, 0.858], ["O", 0.394, 0.0304, 0.9055], ["O", 0.2324, 0.8088, 0.9646], ["O", 0.6255, 0.8413, 0.9594], ["O", 0.3817, 0.6344, 0.7102], ["O", 0.2891, 0.8064, 0.78], ["P", 0.7345, 0.8574, 0.7623], ["O", 0.3746, 0.3074, 0.8874], ["O", 0.6568, 0.4586, 0.9087], ["O", 0.9247, 0.4616, 0.712], ["La", 0.3032, 0.0854, 0.8535], ["O", 0.8744, 0.7343, 0.9618], ["O", 0.54, 0.9364, 0.6933], ["O", 0.3154, 0.6803, 0.6377], ["O", 0.9993, 0.9717, 0.6372], ["P", 0.811, 0.5002, 0.901], ["O", 0.9519, 0.6492, 0.7457], ["La", 0.2099, 0.41, 0.7213], ["O", 0.4397, 0.9437, 0.6381], ["O", 0.5726, 0.2338, 0.9614], ["O", 0.4618, 0.1405, 0.7943], ["P", 0.5918, 0.2249, 0.8122], ["P", 0.978, 0.5266, 0.741], ["O", 0.0659, 0.5028, 0.9614], ["O", 0.3244, 0.3628, 0.7568], ["La", 0.6193, 0.0622, 0.9355], ["O", 0.2091, 0.7741, 0.9044], ["O", 0.677, 0.6567, 0.8307], ["O", 0.6085, 0.7106, 0.7639], ["P", 0.5928, 0.7017, 0.8501], ["P", 0.3577, 0.8833, 0.8942], ["O", 0.1788, 0.8149, 0.6345], ["O", 0.157, 0.0762, 0.7672], ["O", 0.8928, 0.1937, 0.6381], ["O", 0.9022, 0.4191, 0.7656], ["La", 0.2095, 0.3813, 0.8624], ["O", 0.5599, 0.1938, 0.8446], ["O", 0.5259, 0.0506, 0.7372], ["O", 0.7142, 0.1988, 0.8054], ["O", 0.1336, 0.5699, 0.7426], ["O", 0.766, 0.1262, 0.8992], ["O", 0.7206, 0.1896, 0.7035], ["O", 0.2758, 0.8071, 0.679], ["O", 0.1591, 0.3404, 0.6355], ["La", 0.7153, 0.4101, 0.6901], ["O", 0.4364, 0.5842, 0.8478], ["O", 0.8222, 0.1635, 0.9623], ["O", 0.7384, 0.9653, 0.7833], ["O", 0.6464, 0.3838, 0.8098], ["La", 0.4077, 0.3638, 0.6597], ["O", 0.0425, 0.3262, 0.681], ["P", 0.9894, 0.0123, 0.8911], ["La", 0.9897, 0.2955, 0.9287], ["La", 0.5886, 0.7289, 0.6901], ["O", 0.2473, 0.0879, 0.9624], ["O", 0.0617, 0.1721, 0.8927], ["La", 0.0988, 0.8681, 0.9362], ["O", 0.5998, 0.8378, 0.8417], ["O", 0.7468, 0.9218, 0.7318], ["O", 0.88, 0.8543, 0.682], ["O", 0.189, 0.4832, 0.8097], ["O", 0.1035, 0.9685, 0.8874], ["O", 0.0053, 0.213, 0.748], ["O", 0.1997, 0.336, 0.9582], ["La", 0.3272, 0.7203, 0.821], ["La", 0.2163, 0.9974, 0.6755], ["O", 0.0068, 0.455, 0.6389], ["P", 0.5665, 0.0762, 0.7045], ["La", 0.7778, 0.1679, 0.7544], ["O", 0.1118, 0.6432, 0.8422], ["O", 0.1329, 0.9251, 0.8265]]}, "structure_after_r2scan": {"lattice_angstrom": [[9.567, 5.524, 0.0], [-9.567, 5.524, 0.0], [0.0, 0.0, 46.832]], "sites_fractional": [["Ga", 0.0019, 0.4938, 0.6001], ["Ga", 0.1671, 0.8306, 0.5956], ["Ga", 0.0049, 0.0015, 0.5967], ["Ga", 0.1677, 0.3329, 0.5962], ["Ga", 0.3345, 0.6618, 0.5987], ["Ga", 0.3343, 0.1652, 0.599], ["Ga", 0.5016, 0.507, 0.5987], ["Ga", 0.6742, 0.8311, 0.6002], ["Ga", 0.4954, 0.9943, 0.5998], ["Ga", 0.6648, 0.3381, 0.6047], ["Ga", 0.8374, 0.6667, 0.5988], ["Ga", 0.8367, 0.1669, 0.599], ["N", 0.166, 0.6608, 0.5849], ["N", 0.3349, 0.9992, 0.5843], ["N", 0.1685, 0.1664, 0.5844], ["N", 0.3322, 0.4996, 0.5839], ["N", 0.506, 0.8311, 0.5869], ["N", 0.5015, 0.3362, 0.5863], ["N", 0.6733, 0.6687, 0.585], ["N", 0.8349, 0.9997, 0.5855], ["N", 0.6648, 0.1665, 0.589], ["N", 0.836, 0.4985, 0.5876], ["N", 0.0019, 0.8325, 0.5841], ["N", 0.9991, 0.3312, 0.5837], ["Ga", 0.166, 0.6646, 0.5435], ["Ga", 0.3341, 0.0007, 0.5432], ["Ga", 0.1674, 0.1668, 0.5431], ["Ga", 0.3335, 0.5003, 0.543], ["Ga", 0.5013, 0.8332, 0.5443], ["Ga", 0.5009, 0.334, 0.5447], ["Ga", 0.6676, 0.6671, 0.5436], ["Ga", 0.833, 0.0, 0.5437], ["Ga", 0.6661, 0.1676, 0.5453], ["Ga", 0.8333, 0.4991, 0.5449], ["Ga", 0.9997, 0.8327, 0.5429], ["Ga", 0.9998, 0.3335, 0.543], ["N", 0.0, 0.5, 0.53], ["N", 0.1667, 0.8333, 0.53], ["N", 0.0, 0.0, 0.53], ["N", 0.1667, 0.3333, 0.53], ["N", 0.3333, 0.6667, 0.53], ["N", 0.3333, 0.1667, 0.53], ["N", 0.5, 0.5, 0.53], ["N", 0.6667, 0.8333, 0.53], ["N", 0.5, 0.0, 0.53], ["N", 0.6667, 0.3333, 0.53], ["N", 0.8333, 0.6667, 0.53], ["N", 0.8333, 0.1667, 0.53], ["Ga", 0.0, 0.5, 0.4882], ["Ga", 0.1667, 0.8333, 0.4882], ["Ga", 0.0, 0.0, 0.4882], ["Ga", 0.1667, 0.3333, 0.4882], ["Ga", 0.3333, 0.6667, 0.4882], ["Ga", 0.3333, 0.1667, 0.4882], ["Ga", 0.5, 0.5, 0.4882], ["Ga", 0.6667, 0.8333, 0.4882], ["Ga", 0.5, 0.0, 0.4882], ["Ga", 0.6667, 0.3333, 0.4882], ["Ga", 0.8333, 0.6667, 0.4882], ["Ga", 0.8333, 0.1667, 0.4882], ["N", 0.1667, 0.6667, 0.4745], ["N", 0.3333, 1.0, 0.4745], ["N", 0.1667, 0.1667, 0.4745], ["N", 0.3333, 0.5, 0.4745], ["N", 0.5, 0.8333, 0.4745], ["N", 0.5, 0.3333, 0.4745], ["N", 0.6667, 0.6667, 0.4745], ["N", 0.8333, 1.0, 0.4745], ["N", 0.6667, 0.1667, 0.4745], ["N", 0.8333, 0.5, 0.4745], ["N", 0.0, 0.8333, 0.4745], ["N", 1.0, 0.3333, 0.4745], ["Ga", 0.1667, 0.6667, 0.4327], ["Ga", 0.3333, 1.0, 0.4327], ["Ga", 0.1667, 0.1667, 0.4327], ["Ga", 0.3333, 0.5, 0.4327], ["Ga", 0.5, 0.8333, 0.4327], ["Ga", 0.5, 0.3333, 0.4327], ["Ga", 0.6667, 0.6667, 0.4327], ["Ga", 0.8333, 1.0, 0.4327], ["Ga", 0.6667, 0.1667, 0.4327], ["Ga", 0.8333, 0.5, 0.4327], ["Ga", 0.0, 0.8333, 0.4327], ["Ga", 1.0, 0.3333, 0.4327], ["N", 0.0, 0.5, 0.4191], ["N", 0.1667, 0.8333, 0.4191], ["N", 0.0, 0.0, 0.4191], ["N", 0.1667, 0.3333, 0.4191], ["N", 0.3333, 0.6667, 0.4191], ["N", 0.3333, 0.1667, 0.4191], ["N", 0.5, 0.5, 0.4191], ["N", 0.6667, 0.8333, 0.4191], ["N", 0.5, 0.0, 0.4191], ["N", 0.6667, 0.3333, 0.4191], ["N", 0.8333, 0.6667, 0.4191], ["N", 0.8333, 0.1667, 0.4191], ["Ga", 0.0, 0.5, 0.3773], ["Ga", 0.1667, 0.8333, 0.3773], ["Ga", 0.0, 0.0, 0.3773], ["Ga", 0.1667, 0.3333, 0.3773], ["Ga", 0.3333, 0.6667, 0.3773], ["Ga", 0.3333, 0.1667, 0.3773], ["Ga", 0.5, 0.5, 0.3773], ["Ga", 0.6667, 0.8333, 0.3773], ["Ga", 0.5, 0.0, 0.3773], ["Ga", 0.6667, 0.3333, 0.3773], ["Ga", 0.8333, 0.6667, 0.3773], ["Ga", 0.8333, 0.1667, 0.3773], ["N", 0.1667, 0.6667, 0.3636], ["N", 0.3333, 1.0, 0.3636], ["N", 0.1667, 0.1667, 0.3636], ["N", 0.3333, 0.5, 0.3636], ["N", 0.5, 0.8333, 0.3636], ["N", 0.5, 0.3333, 0.3636], ["N", 0.6667, 0.6667, 0.3636], ["N", 0.8333, 1.0, 0.3636], ["N", 0.6667, 0.1667, 0.3636], ["N", 0.8333, 0.5, 0.3636], ["N", 0.0, 0.8333, 0.3636], ["N", 1.0, 0.3333, 0.3636], ["H", 0.3333, 1.0, 0.3418], ["H", 0.1667, 0.1667, 0.3418], ["H", 0.3333, 0.5, 0.3418], ["H", 0.5, 0.8333, 0.3418], ["H", 0.6667, 0.6667, 0.3418], ["H", 0.6667, 0.1667, 0.3418], ["H", 0.8333, 0.5, 0.3418], ["H", 0.0, 0.8333, 0.3418], ["H", 1.0, 0.3333, 0.3418], ["Ga", 0.001, 0.4986, 0.9973], ["Ga", 0.1785, 0.833, 0.9999], ["Ga", 0.0079, 0.0034, 0.0042], ["Ga", 0.1689, 0.3391, 0.9966], ["Ga", 0.3354, 0.6753, 0.0091], ["Ga", 0.3212, 0.157, 0.9976], ["Ga", 0.5029, 0.5042, 0.9972], ["Ga", 0.6606, 0.8378, 0.9972], ["Ga", 0.5032, 0.0284, 0.0023], ["Ga", 0.6516, 0.3175, 0.9985], ["Ga", 0.8377, 0.6734, 0.9981], ["Ga", 0.8373, 0.1699, 0.0002], ["N", 0.1621, 0.6629, 0.0157], ["N", 0.3305, 0.0035, 0.0154], ["N", 0.1664, 0.1747, 0.0144], ["N", 0.3379, 0.5071, 0.013], ["N", 0.5004, 0.8497, 0.0135], ["N", 0.4909, 0.332, 0.0122], ["N", 0.6679, 0.6728, 0.0122], ["N", 0.8347, 0.9979, 0.0123], ["N", 0.6768, 0.1724, 0.0167], ["N", 0.8272, 0.4962, 0.0099], ["N", 0.0096, 0.836, 0.0136], ["N", 0.0039, 0.3358, 0.0132], ["Ga", 0.1633, 0.6657, 0.0567], ["Ga", 0.3327, 0.0009, 0.0561], ["Ga", 0.168, 0.1691, 0.0555], ["Ga", 0.3337, 0.4976, 0.0553], ["Ga", 0.503, 0.8381, 0.0559], ["Ga", 0.4984, 0.3329, 0.054], ["Ga", 0.6667, 0.6671, 0.054], ["Ga", 0.8329, 0.0, 0.0549], ["Ga", 0.6686, 0.1682, 0.0568], ["Ga", 0.8319, 0.4985, 0.0534], ["Ga", 0.001, 0.8329, 0.0554], ["Ga", 0.0013, 0.3341, 0.0545], ["N", 0.0, 0.5, 0.0691], ["N", 0.1667, 0.8333, 0.0691], ["N", 0.0, 0.0, 0.0691], ["N", 0.1667, 0.3333, 0.0691], ["N", 0.3333, 0.6667, 0.0691], ["N", 0.3333, 0.1667, 0.0691], ["N", 0.5, 0.5, 0.0691], ["N", 0.6667, 0.8333, 0.0691], ["N", 0.5, 0.0, 0.0691], ["N", 0.6667, 0.3333, 0.0691], ["N", 0.8333, 0.6667, 0.0691], ["N", 0.8333, 0.1667, 0.0691], ["Ga", 0.0, 0.5, 0.1109], ["Ga", 0.1667, 0.8333, 0.1109], ["Ga", 0.0, 0.0, 0.1109], ["Ga", 0.1667, 0.3333, 0.1109], ["Ga", 0.3333, 0.6667, 0.1109], ["Ga", 0.3333, 0.1667, 0.1109], ["Ga", 0.5, 0.5, 0.1109], ["Ga", 0.6667, 0.8333, 0.1109], ["Ga", 0.5, 0.0, 0.1109], ["Ga", 0.6667, 0.3333, 0.1109], ["Ga", 0.8333, 0.6667, 0.1109], ["Ga", 0.8333, 0.1667, 0.1109], ["N", 0.1667, 0.6667, 0.1246], ["N", 0.3333, 1.0, 0.1246], ["N", 0.1667, 0.1667, 0.1246], ["N", 0.3333, 0.5, 0.1246], ["N", 0.5, 0.8333, 0.1246], ["N", 0.5, 0.3333, 0.1246], ["N", 0.6667, 0.6667, 0.1246], ["N", 0.8333, 1.0, 0.1246], ["N", 0.6667, 0.1667, 0.1246], ["N", 0.8333, 0.5, 0.1246], ["N", 0.0, 0.8333, 0.1246], ["N", 1.0, 0.3333, 0.1246], ["Ga", 0.1667, 0.6667, 0.1664], ["Ga", 0.3333, 1.0, 0.1664], ["Ga", 0.1667, 0.1667, 0.1664], ["Ga", 0.3333, 0.5, 0.1664], ["Ga", 0.5, 0.8333, 0.1664], ["Ga", 0.5, 0.3333, 0.1664], ["Ga", 0.6667, 0.6667, 0.1664], ["Ga", 0.8333, 1.0, 0.1664], ["Ga", 0.6667, 0.1667, 0.1664], ["Ga", 0.8333, 0.5, 0.1664], ["Ga", 0.0, 0.8333, 0.1664], ["Ga", 1.0, 0.3333, 0.1664], ["N", 0.0, 0.5, 0.18], ["N", 0.1667, 0.8333, 0.18], ["N", 0.0, 0.0, 0.18], ["N", 0.1667, 0.3333, 0.18], ["N", 0.3333, 0.6667, 0.18], ["N", 0.3333, 0.1667, 0.18], ["N", 0.5, 0.5, 0.18], ["N", 0.6667, 0.8333, 0.18], ["N", 0.5, 0.0, 0.18], ["N", 0.6667, 0.3333, 0.18], ["N", 0.8333, 0.6667, 0.18], ["N", 0.8333, 0.1667, 0.18], ["Ga", 0.0, 0.5, 0.2218], ["Ga", 0.1667, 0.8333, 0.2218], ["Ga", 0.0, 0.0, 0.2218], ["Ga", 0.1667, 0.3333, 0.2218], ["Ga", 0.3333, 0.6667, 0.2218], ["Ga", 0.3333, 0.1667, 0.2218], ["Ga", 0.5, 0.5, 0.2218], ["Ga", 0.6667, 0.8333, 0.2218], ["Ga", 0.5, 0.0, 0.2218], ["Ga", 0.6667, 0.3333, 0.2218], ["Ga", 0.8333, 0.6667, 0.2218], ["Ga", 0.8333, 0.1667, 0.2218], ["N", 0.1667, 0.6667, 0.2355], ["N", 0.3333, 1.0, 0.2355], ["N", 0.1667, 0.1667, 0.2355], ["N", 0.3333, 0.5, 0.2355], ["N", 0.5, 0.8333, 0.2355], ["N", 0.5, 0.3333, 0.2355], ["N", 0.6667, 0.6667, 0.2355], ["N", 0.8333, 1.0, 0.2355], ["N", 0.6667, 0.1667, 0.2355], ["N", 0.8333, 0.5, 0.2355], ["N", 0.0, 0.8333, 0.2355], ["N", 1.0, 0.3333, 0.2355], ["H", 0.3333, 1.0, 0.2573], ["H", 0.1667, 0.1667, 0.2573], ["H", 0.3333, 0.5, 0.2573], ["H", 0.5, 0.8333, 0.2573], ["H", 0.6667, 0.6667, 0.2573], ["H", 0.6667, 0.1667, 0.2573], ["H", 0.8333, 0.5, 0.2573], ["H", 0.0, 0.8333, 0.2573], ["H", 1.0, 0.3333, 0.2573], ["O", 0.867, 0.4541, 0.9094], ["O", 0.9477, 0.2922, 0.8484], ["O", 0.5109, 0.5036, 0.9581], ["La", 0.107, 0.8779, 0.7785], ["P", 0.3038, 0.8058, 0.6481], ["P", 0.8719, 0.846, 0.6495], ["O", 0.67, 0.3862, 0.7373], ["O", 0.8594, 0.7078, 0.6385], ["La", 0.692, 0.704, 0.9309], ["La", 0.0299, 0.0729, 0.7239], ["P", 0.0158, 0.3187, 0.6492], ["O", 0.8773, 0.9843, 0.867], ["O", 0.884, 0.6896, 0.8997], ["O", 0.8019, 0.5121, 0.8611], ["O", 0.4879, 0.5482, 0.6353], ["O", 0.3142, 0.3006, 0.8294], ["O", 0.8918, 0.684, 0.7996], ["O", 0.7361, 0.8471, 0.6403], ["O", 0.9029, 0.9486, 0.9207], ["La", 0.9326, 0.7817, 0.8458], ["La", 0.9484, 0.4778, 0.822], ["O", 0.622, 0.5454, 0.6931], ["O", 0.6564, 0.3714, 0.6425], ["La", 0.349, 0.8287, 0.7317], ["La", 0.1934, 0.3027, 0.7882], ["La", 0.4054, 0.2161, 0.7403], ["O", 0.8832, 0.8789, 0.7584], ["O", 0.1822, 0.4852, 0.9039], ["O", 0.2549, 0.2233, 0.6987], ["O", 0.3565, 0.91, 0.8618], ["O", 0.4378, 0.8453, 0.9074], ["O", 0.6089, 0.7339, 0.8868], ["La", 0.2644, 0.6372, 0.9378], ["La", 0.7382, 0.105, 0.8537], ["La", 0.3504, 0.2931, 0.9332], ["O", 0.3215, 0.1576, 0.6373], ["O", 0.2327, 0.962, 0.7234], ["O", 0.4829, 0.1518, 0.6888], ["La", 0.7296, 0.5843, 0.7658], ["La", 0.542, 0.4407, 0.8531], ["O", 0.3636, 0.0281, 0.9076], ["O", 0.2311, 0.8177, 0.9637], ["O", 0.6119, 0.8336, 0.9596], ["O", 0.3945, 0.6543, 0.708], ["O", 0.2945, 0.835, 0.7796], ["P", 0.7517, 0.8966, 0.7559], ["O", 0.3553, 0.3066, 0.8855], ["O", 0.6497, 0.4771, 0.9031], ["O", 0.9491, 0.4441, 0.718], ["La", 0.2879, 0.0972, 0.8529], ["O", 0.8735, 0.7314, 0.9612], ["O", 0.5476, 0.9536, 0.6908], ["O", 0.3104, 0.6776, 0.638], ["O", 0.0033, 0.9732, 0.6364], ["P", 0.8041, 0.5289, 0.8944], ["O", 0.9705, 0.6623, 0.7403], ["La", 0.2194, 0.437, 0.7168], ["O", 0.436, 0.941, 0.6379], ["O", 0.5421, 0.1774, 0.9704], ["O", 0.4599, 0.1631, 0.789], ["P", 0.5856, 0.2496, 0.8078], ["P", 0.0049, 0.5445, 0.7435], ["O", 0.0477, 0.5087, 0.9601], ["O", 0.3496, 0.3977, 0.7526], ["La", 0.6028, 0.0407, 0.9367], ["O", 0.1897, 0.7705, 0.9026], ["O", 0.6742, 0.6906, 0.8385], ["O", 0.6266, 0.7472, 0.7526], ["P", 0.5749, 0.7275, 0.8551], ["P", 0.3371, 0.8888, 0.8942], ["O", 0.1761, 0.8139, 0.6349], ["O", 0.1726, 0.109, 0.7624], ["O", 0.8864, 0.185, 0.6374], ["O", 0.931, 0.4576, 0.7704], ["La", 0.1889, 0.3853, 0.8616], ["O", 0.5473, 0.2147, 0.8402], ["O", 0.545, 0.078, 0.7339], ["O", 0.7116, 0.2278, 0.8024], ["O", 0.1617, 0.5953, 0.7449], ["O", 0.742, 0.1422, 0.9009], ["O", 0.7304, 0.2105, 0.6978], ["O", 0.2746, 0.8065, 0.6795], ["O", 0.1527, 0.3361, 0.6354], ["La", 0.7674, 0.4478, 0.6897], ["O", 0.4257, 0.5996, 0.8504], ["O", 0.8152, 0.1692, 0.962], ["O", 0.7434, 0.9912, 0.7782], ["O", 0.6349, 0.4082, 0.8051], ["La", 0.4472, 0.3705, 0.6624], ["O", 0.0308, 0.309, 0.6808], ["P", 0.9742, 0.0253, 0.8929], ["La", 0.9623, 0.3137, 0.9259], ["La", 0.6114, 0.7525, 0.6936], ["O", 0.2221, 0.088, 0.9632], ["O", 0.0548, 0.184, 0.8979], ["La", 0.0873, 0.8688, 0.9341], ["O", 0.5765, 0.8556, 0.8426], ["O", 0.7706, 0.9722, 0.7263], ["O", 0.8925, 0.86, 0.6817], ["O", 0.1744, 0.4925, 0.8157], ["O", 0.0858, 0.9801, 0.8863], ["O", 0.0257, 0.2517, 0.7472], ["O", 0.1949, 0.3519, 0.9583], ["La", 0.3134, 0.7376, 0.8212], ["La", 0.2231, 0.0045, 0.6753], ["O", 0.9985, 0.4465, 0.6397], ["P", 0.5777, 0.0962, 0.7008], ["La", 0.7921, 0.2176, 0.7507], ["O", 0.0999, 0.6982, 0.8346], ["O", 0.1109, 0.9735, 0.8229]]}, "definitions": "The barrier for holes is the channel's valence edge less the insulator's, and that for electrons is the insulator's conduction edge less the channel's. By our own rule, the glass's valence edge passes over one filled level for every 20 anions, which in oxides usually puts it 0.2 to 0.7 eV under the highest, and with nitrogen can put it further. Its conduction edge passes over up to as many empty levels that are spread over fewer than ten atoms.", "run_times": ["r²SCAN and HSE06 on the channel's crystal (4 atoms): 11 s on 16 vCPUs (Intel Xeon).", "melt, quench and vibrations of the glass with PET-MAD, 6 runs (95 atoms): 1,522 to 2,296 s each on 4 vCPUs (AMD EPYC).", "r²SCAN relaxation of the glass in the DFT code, 6 runs (95 atoms): 286 to 818 s each on 16 vCPUs (AMD EPYC).", "levels of the glass in the DFT code, once with HSE06 and twice with dielectric-dependent PBE0, 6 runs (95 atoms): 222 to 416 s each on 16 vCPUs (AMD EPYC, Intel Xeon).", "melt and quench of the insulator on the channel with PET-MAD, 10 runs (278 atoms): 1,310 to 2,300 s each on 16 vCPUs (AMD EPYC).", "r²SCAN relaxation of the stack in the DFT code, 10 runs (368 atoms): 522 to 1,281 s each on 16 vCPUs (Intel Xeon)."]}